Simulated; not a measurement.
{"formula": "AgGa5S8", "space_group": "P-42m", "property": "lattice thermal conductivity", "of": {"temperature_K": 600}, "method": {"name": "the phonons' Boltzmann equation with three-phonon, four-phonon and isotope scattering, and wave-like tunnelling between branches, on forces from r²SCAN", "program": "The DFT code, phono3py 4.13 and FourPhonon 1.3, with our own scripts for the force constants", "known_error": "In our test of r²SCAN near 300 K on 44 crystals that are bonded in three dimensions, it lay typically 13% above single crystals' measured values and 50% above polycrystals', and one in ten was off by a factor of 2."}, "notes": ["The crystal is taken as perfectly ordered, and any mixing of its elements on one kind of site, as in a solid solution, would usually lower the conductivity, and greatly if their masses differ widely.", "The conductivity is a mean over directions, for the perfect lattice as it is at 0 K, whether or not that survives to this temperature.", "The force constants were fitted to the forces in 100 randomly displaced supercells, with Born charges found by perturbation theory with r²SCAN.", "The strongest bonds set the cubic forces' share, which says little of a loosely held atom.", "The carriers' medians are weighted by the heat that each mode carries, and that of the free path needn't be the product of the other two. These medians follow whichever modes still carry the heat, so more scattering can raise them.", "The carriers' speed along a direction is only its part that way, and the figures that name no direction are of the mean.", "Branches are counted from the lowest at each wavevector.", "The phonons' mesh has 605 wavevectors, and a listed mode's share of the heat is that of all its equivalent wavevectors together. The modes nearest Γ also stand for the longer waves that the mesh misses, so their shares, and those of the lowest frequencies, depend on the mesh. The four-phonon rates are sampled at random, so the lifetime and share of a mode that is scattered mostly that way can be far off.", "Tunnelling between branches is in the conductivity, and is left out of the shares of the heat and of the medians.", "An element's sites are numbered in the order in which the structure lists them.", "Wavevectors q are in the reciprocal axes of the conventional cell.", "The remaining notes are on the crystal's structure and ground state.", "r²SCAN puts Cu's and Ag's filled d levels too high, so such a compound's gap is typically 0.6 to 1.1 eV too narrow, and can close."], "values": {"conductivity_W_per_m_K": 1.8, "conductivity_by_axis_W_per_m_K": {"a": 2.3, "b": 2.3, "c": 0.66}, "isotopically_pure_conductivity_W_per_m_K": 1.8, "conductivity_in_100_nm_grains_W_per_m_K": 1.4, "conductivity_by_axis_within_one_100_nm_grain_W_per_m_K": {"a": 1.9, "b": 1.9, "c": 0.38}, "frequency_below_which_heat_is_carried_in_100_nm_grains_cm-1": {"50%": 77, "90%": 130}, "percent_of_heat_by_the_lowest_three_branches_in_100_nm_grains": 35, "lattice_thermal_diffusivity_mm2_per_s": 0.96, "isochoric_heat_capacity_MJ_per_m3_K": 1.84, "heat_carriers": {"median_free_path_nm": 10, "median_speed_km_per_s": 2.0, "median_lifetime_ps": 4.7, "percent_of_heat_capacity_that_carries_half_the_heat": 1.7}, "heat_carriers_along_the_best_direction": {"median_speed_km_per_s": 1.5, "median_lifetime_ps": 4.5, "percent_of_heat_capacity_that_carries_half_the_heat": 1.6}, "heat_carriers_along_the_worst_direction": {"median_speed_km_per_s": 1.9, "median_lifetime_ps": 29, "percent_of_heat_capacity_that_carries_half_the_heat": 0.02}, "frequency_below_which_heat_is_carried_cm-1": {"50%": 62, "90%": 120}, "percent_of_heat_by_frequency_cm-1": {"0 to 20": 16, "20 to 40": 25, "40 to 60": 8, "60 to 80": 12, "80 to 100": 19, "100 to 120": 11, "120 to 140": 4, "140 to 160": 1, "over 160": 5}, "percent_of_heat_by_branch": {"1": 19, "2": 13, "3": 14, "4": 6, "5": 4, "6": 4, "7 to 42": 39}, "modes_that_carry_the_most_heat": [{"branch": 1, "at": "q = (1/11, 0, 0)", "equivalent_wavevectors": 4, "frequency_cm-1": 13, "speed_km_per_s": 2.4, "lifetime_ps": 81, "percent_of_heat": 4.9}, {"branch": 3, "at": "q = (1/11, 0, 0)", "equivalent_wavevectors": 4, "frequency_cm-1": 25, "speed_km_per_s": 4.0, "lifetime_ps": 21, "percent_of_heat": 3.6}, {"branch": 1, "at": "q = (1/11, 0, 1/5)", "equivalent_wavevectors": 8, "frequency_cm-1": 17, "speed_km_per_s": 2.0, "lifetime_ps": 44, "percent_of_heat": 3.1}, {"branch": 2, "at": "q = (1/11, 0, 0)", "equivalent_wavevectors": 4, "frequency_cm-1": 20, "speed_km_per_s": 3.2, "lifetime_ps": 25, "percent_of_heat": 2.7}, {"branch": 3, "at": "q = (1/11, 0, 1/5)", "equivalent_wavevectors": 8, "frequency_cm-1": 32, "speed_km_per_s": 3.3, "lifetime_ps": 12, "percent_of_heat": 2.5}, {"branch": 2, "at": "q = (1/11, 0, 1/5)", "equivalent_wavevectors": 8, "frequency_cm-1": 25, "speed_km_per_s": 2.9, "lifetime_ps": 14, "percent_of_heat": 2.2}, {"branch": 1, "at": "q = (0, 0, 1/5)", "equivalent_wavevectors": 2, "frequency_cm-1": 12, "speed_km_per_s": 1.9, "lifetime_ps": 100, "percent_of_heat": 2.0}, {"branch": 2, "at": "q = (0, 0, 1/5)", "equivalent_wavevectors": 2, "frequency_cm-1": 12, "speed_km_per_s": 1.9, "lifetime_ps": 100, "percent_of_heat": 2.0}], "heat_capacity_weighted_anharmonic_linewidth_percent_of_frequency": 3.9, "cubic_forces_at_classical_thermal_displacements_percent_of_harmonic": 25, "four_phonon_percent_of_heat_carrying_phonons_scattering": 27, "tunnelling_percent_of_conductivity": 12}, "structure": {"cell": {"a": 5.202, "c": 11.288}, "sites": [["Ag", "1a", 0, 0, 0], ["Ga", "1b", 0.5, 0.5, 0.5], ["Ga", "4m", 0, 0.5, 0.2602], ["S", "4n", 0.2391, 0.2391, 0.3892], ["S", "4n", 0.2624, 0.2624, 0.854]], "relaxed_in": "r²SCAN", "starting_structure": "a calculated one, made by putting other elements into a structure from the Materials Project or the Crystallography Open Database and relaxing it with the learned potential PET-OMat"}, "ground_state": {"method": "r²SCAN", "program": "dft", "energy_above_hull_meV_per_atom": 6, "magnetic_order": "none"}, "notes_on_the_results": {"notes": ["The conductivity would be 39% higher without four-phonon scattering, and 1% lower in the relaxation-time approximation.", "Our own correction for the longest sound waves, which phono3py's mesh samples poorly, gives 10% of the conductivity.", "The grains' walls are taken to scatter every phonon. The conductivity in grains includes 0.22 W/(m K) of tunnelling, which was calculated again with the walls' scattering added to the modes' widths. The values by axis within one grain include tunnelling.", "Tunnelling isn't calculated again for the mean values without four-phonon scattering and with one isotope of each element, but is held at 0.22 W/(m K).", "By the fitted force constants, the lowest optical mode at Γ is 47 cm⁻¹, moving the atoms mostly perpendicular to c, with 65% of its kinetic energy on Ag, 19% on Ga (16% on Ga2) and 16% on S (12% on S2); and the lowest mode of the waves that double the cell, at Z, is 23 cm⁻¹, moving the atoms mostly perpendicular to c, with 48% of its kinetic energy on Ga (37% on Ga2 and 11% on Ga1), 33% on S (18% on S1 and 15% on S2) and 19% on Ag. Under 40 cm⁻¹ the fit can be off by tens of cm⁻¹, and can hide a weak instability. A mode can be low because its atoms are heavy, so these shares needn't show which atom is held most loosely.", "A separate calculation of its harmonic spectrum, by frozen waves, found no imaginary mode at its own wavevectors."]}, "run_times": {"this_property": ["Drawing of randomly displaced supercells: 1 s on 4 vCPUs (AMD EPYC).", "r²SCAN single point, 97 runs: from 19 s (42 atoms, 12 k-points) to 3.0 min (56 atoms, 12 k-points) on 4 vCPUs, summing to 84 min.", "r²SCAN single point, 7 runs: from 9 s (42 atoms, 12 k-points) to 38 s (56 atoms, 2×2×2 k-mesh) on 16 vCPUs, summing to 2.5 min.", "r²SCAN DFPT permittivity and Born charges with their ground state (14 atoms, 75 k-points, further k-points of its own for the field's response): 1.9 min on 4 vCPUs (Intel Xeon 6975P-C).", "phono3py and FourPhonon, phonon Boltzmann transport with three-phonon scattering and randomly sampled four-phonon processes, after a fit of force constants to given forces (14 atoms, 605 three-phonon q-points): 4.2 min on 16 vCPUs (AMD EPYC).", "Together these used 7.5 vCPU-hours."]}}